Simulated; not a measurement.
{"formula": "TiPd4Cu", "space_group": "C2/m", "property": "optical response and colour of a metal", "method": {"name": "r²SCAN", "program": "dft", "known_error": "In our tests on 21 metals, its reflectance near 633 nm missed the measured one by 4 percentage points in the median, but by 19 to 28 in copper, TiN and AuAl₂, and in an earlier test by 38 in VN."}, "notes": ["The spectrum is that of independent particles, without local fields or spin–orbit coupling. The free electrons' damping isn't calculated, but taken as 0.1 eV. The transitions between bands are smeared by 0.1 eV, and their lifetimes, which would smooth peaks and dips, are left out.", "A reflectance is a flat surface's at normal incidence, and the colour is that of its mirror reflection in daylight. They and ε are means over polarisations. The film is free-standing and has that mean ε, and the sunlight is AM1.5G. The sphere is far smaller than the wavelength, and a value for a range is a mean over photon energy.", "The lowest plasmon is taken as the first energy at which ε₁ rises through zero with an ε₂ under 2, or under 5 if that zero is sharp. The strongest peak of energy loss can lie far higher. Over 8 eV ε₁ often grazes zero, so the plasmon can be many eV wide, and another zero could have counted. Its energy hasn't been tested against measurement."], "values": {"unscreened_plasma_energy_of_free_electrons_eV": 4.16, "least_unscreened_plasma_energy_over_polarisations_eV": 3.46, "polarisation_of_plasmon_and_onset": "in the direction in which the crystal conducts best", "lowest_plasmon_eV": 8.57, "interband_onset_eV": null, "reflectance_percent": {"450 nm": 65, "550 nm": 61, "633 nm": 60, "650 nm": 60}, "permittivity_at_633_nm": {"ε1": 4.7, "ε2": 34}, "interband_ε2": {"0.5 eV": 44, "0.75 eV": 41, "1 eV": 33, "1.25 eV": 31, "1.5 eV": 33, "2 eV": 33, "3 eV": 20, "5 eV": 5.8}, "colour_CIELAB": {"L*": 83, "a*": 0, "b*": -3, "C*": 3}, "sunlight_absorbed_by_an_opaque_piece_percent": 38, "daylight_through_a_10_nm_film_percent": 12, "width_of_hyperbolic_range_eV": 0.0, "absorption_of_a_small_sphere_in_water_um2_per_um3": {"400 to 700 nm": 9.2, "700 to 1350 nm": 3.7}, "mean_interband_ε2_from_800_to_2500_nm": 36}, "structure": {"cell": {"a": 9.186, "b": 3.555, "c": 5.584, "beta": 108.55}, "sites": [["Ti", "2a", 0, 0, 0], ["Pd", "4i", 0.3421, 0, 0.174], ["Pd", "4i", 0.3439, 0, 0.6723], ["Cu", "2c", 0, 0, 0.5]], "relaxed_in": "r²SCAN", "starting_structure": "a calculated one from the Alexandria database"}, "ground_state": {"method": "r²SCAN", "program": "dft", "energy_above_hull_meV_per_atom": 42, "magnetic_order": "none"}, "notes_on_the_results": {"notes": ["The free electrons' plasma energy is 4.16 eV (4.9 at 23° from c, 4.0 at 41° from a and 3.5 along b). The plasmon is given for light polarised in the direction in which the crystal conducts best. That polarisation's ε₁ first rises through zero at 0.95 eV, but with an ε₂ of 37 that is too damped to count as a plasmon. The lowest zero that is sharp, or has little loss, is the plasmon at 8.57 eV.", "For light polarised in the direction in which the crystal conducts best, the ε₂ of the transitions between bands is already over 1 at 0.3 eV, the lowest energy that is looked at, so no onset is given. A clear window, in which it stays under 1 just above the plasmon, is looked for only where the plasmon lies under 5 eV.", "At 633 nm, by axis, ε is −2.7 + 32i along c, 7.8 + 35i perpendicular to the bc plane and 8.9 + 34i along b.", "The absorption of a small sphere of it in water has no strong, clear peak between 0.5 and 5 eV, but rises to 91 μm² per μm³ by 5 eV. The sphere's plasmon needs ε₁ near −3.5 and a small ε₂.", "From 1.81 eV to 2.42 eV, ε₁ is negative for one polarisation and positive for another, and that is the widest of several such stretches. But to count as hyperbolic it has to be larger in size than ε₂ in both, and no such range is 0.05 eV wide. Within that stretch it comes nearest at 2.10 eV, where ε is −5.6 + 31i perpendicular to the ab plane and 6.1 + 34i along b."]}, "run_times": {"this_property": ["r²SCAN single point with independent-particle optics (6 atoms, 672 k-points, 336-point k-mesh for the optics, 106 bands, k·p interpolation between the k-points): 96 s on 4 vCPUs (AMD EPYC)."]}}